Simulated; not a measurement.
{"fragment": "TaI5", "formula": "TaI5", "covered_by": "CH3*, 10 in the cell, or 6.5 a nm²", "face": "TaSi₂(10-12)", "about": "Part of a network of reactions for the thermal atomic layer deposition of TaSi2 on itself. The slab was cut from the crystal at rev-vdW-DF2's lattice (a = 4.800, c = 6.586 Å), and is 7.6 Å thick, with its lowest 52% of atoms held and Si outermost. In rev-vdW-DF2 it had the lowest surface energy of 24 endings of 6 low-index faces that aren't polar, each in its smallest cell, at chemical potentials midway between those of the film's equilibria with its two neighbouring solids. In rev-vdW-DF2's tests of this slab with Cl, CO and an adatom, a finer k-mesh than the energies' moved an energy of adsorption by up to 0.009 eV (0.6%), a wider cell (where the site was the same) by 0.01 eV (0.7%), and more held layers by 0.06 eV (3.8%), where the percentages are of those energies' mean size.", "method": "Plane-wave PAW DFT in our DFT code. rev-vdW-DF2 made the structures and vibrations, from starts that learned potentials proposed, and r²SCAN+rVV10, optB88-vdW and RPBE are single points on those structures. optB88-vdW is close kin to rev-vdW-DF2, so their agreement shows little. RPBE has no dispersion, so it binds large fragments too weakly, to the slab and to each other. A star marks what is adsorbed. Energies are electronic, with no zero-point energy unless they say so. PET-MAD ran with D3 dispersion. The slab is Ta27Si60, with its lowest 45 atoms held, in a cell of 1.53 nm² by 27.5 Å, with a dipole correction. Its k-mesh is 2×2 shifted for structures and 3×3 shifted for energies, which are extrapolated from a Gaussian smearing of 0.2 eV. Each energy had a search for lower electronic states. rev-vdW-DF2's also tested for a magnet, and the other methods have spin only where it found one. In a bond or a structure the slab's atoms are marked (s) and the layer's (l), and z is from the slab's highest atom under the layer alone. Atoms count as bonded within 1.22 times the sum of their covalent radii plus 0.1 Å, and hollows of different stacking aren't told apart. Wavenumbers are with the slab held still, so by the reduced mass the stretch of a bond to one of its atoms is too low, by up to about half where that atom is much the lighter. The layer is held still too, so the stretch of a heavy atom's bond to one of its light atoms can be several times too low. The layer's copies are spectators, and whatever the equation names is added to them. Every structure has that same count, which stay whole on the slab but are arranged anew, and its energy is taken against the layer alone, as its own search arranged it, which needn't be the lowest way. What is added can squeeze the spectators into the rest of a small cell, which can cost more than on a wide face at this coverage. Only a metal atom that is added, bare or in a complex, may bond to spectators, and not if one of its ligands is their like. Any other bond to one counts as another species, and so as another step. Whether such a layer would form, or last at a process's temperature, isn't tested here.", "the_layer_alone_in_rev-vdW-DF2": {"copies_by_their_bonds": {"C to 1 Si": 6, "C to 1 Si and 1 Ta; H to 1 Ta": 4}, "it_rebuilds_the_face": "It moves atoms of the slab by up to about 0.9 Å."}, "known_errors": ["Against 9 binding energies of H, O and small molecules on Ru, Rh and Ir, derived from measurements, the mean absolute error was 0.33 eV (29% of the mean size) in rev-vdW-DF2, 0.49 (43%) in r²SCAN+rVV10, 0.33 (29%) in optB88-vdW and 0.29 (25%) in RPBE. In rev-vdW-DF2, all of them were too strong. RPBE's error is mostly that of NH₃ and two alkanes, which it binds too weakly or not at all. In rev-vdW-DF2, 7 differences between them of over 0.2 eV (0.61 on average) were 25% off, and 100% had the right sign. So rev-vdW-DF2 missed our pass mark (0.2 eV and 25%, with differences under 50% off and 85% right in sign). Trends between faces are barely tested. No measured case had a halogen, a precursor or a large ligand, or was on Mo or a compound.", "In all 26 whole reactions that were checked against tabulated enthalpies (of metal halides, carbonyls and RuO₄), all four methods put the way from the gaseous precursor to the film too far uphill, by a mean 1.6 to 1.9 eV a molecule (47% to 57% of the mean size). Their spread doesn't show this error, and how it's shared among the steps is unknown.", "That check is of clean faces. Among spectators only two values were checked, water's binding among O on Ru and CO's barrier to burning among O on Rh (with 0.44 of a layer, against the measured 0.5), and the mean absolute error was 0.18 eV (20% of the mean size) in rev-vdW-DF2, 0.33 (37%) in r²SCAN+rVV10, 0.18 (21%) in optB88-vdW and 0.27 (30%) in RPBE. These are too few for a pass.", "A lower arrangement may exist. A fragment that is no step's reactant has seldom had such a start.", "Of 161 random states and tops on covered faces, a search twice as long from another seed found one lower by over 0.1 eV for 29 (18%), by 1.12 eV at most, and only a higher one for 25. It found one for 1 of the 2 that had none.", "In 14 random cases with no spin in the narrower cells, VASP's r²SCAN+rVV10 gave the saddles' heights over their two ends within 0.008 eV of this program's on average (1.0% of their mean size), and 0.04 eV at worst."], "search": "The learned potential PET-MAD relaxed 112 starts, and then 144 changes to the lowest. The starts brought the free molecule down onto the layer or into a hole in it, or took its poses from the clean face, so a lower form may lie behind a barrier. One more had DFT's state on the clean face, held while the spectators settled. Some were set aside, as one of the slab's atoms left its site (14 starts); it broke up (5 starts). Another learned potential relaxed the lowest again. DFT relaxed 6 of the proposed structures.", "reaction": "TaI5(g) → TaI5*", "its_energy_eV": {"covered": {"rev-vdW-DF2": -0.92, "r²SCAN+rVV10": -1.12, "optB88-vdW": -1.17, "RPBE": 0.28, "range": "1.45 eV, 166% of their mean size (0.25 eV without RPBE)", "signs": "differ, but only by RPBE's"}, "clean": {"rev-vdW-DF2": -2.84, "r²SCAN+rVV10": -2.9, "optB88-vdW": -2.61, "RPBE": -0.81}}, "rise_from_the_clean_face_eV": {"rev-vdW-DF2": 1.92, "r²SCAN+rVV10": 1.78, "optB88-vdW": 1.43, "RPBE": 1.08, "range": "0.84 eV, 54% of their mean size (0.49 eV without RPBE)", "signs": "agree"}, "in_rev-vdW-DF2": {"bonded": "it lies clear of the slab", "bonded_on_the_clean_face": "Ta to 5 Si and 2 Ta; I to 1 Si (×2); I to 1 Ta (×2)", "bonds_to_the_slab_Å": "none, and the nearest contact is 4.76 Å", "own_bonds_Å": {"Ta1–I2": 2.75, "Ta1–I3": 2.72, "Ta1–I4": 2.72, "Ta1–I5": 2.72, "Ta1–I6": 2.6}, "bader_charge_e": -0.35, "bader_charges_e": {"Ta1": 1.65, "I2": -0.44, "I3": -0.42, "I4": -0.41, "I5": -0.42, "I6": -0.3}, "work_function_eV": {"the_layer_alone": 3.65, "with_it": 4.4}, "moment_of_the_cell_μB": 0.46, "wavenumbers_cm-1": "10 11 13 20 22 26 33 50 60 67 77 80 90 120 151 177 182 213", "to_the_nearest_spectators_Å": ["I2–H(l) 3.01", "I3–H(l) 3.19", "I3–H(l) 3.22"], "structure_Å": "Ta1 0.00 0.00 5.04; I2 -0.85 2.42 4.06; I3 2.52 0.81 4.38; I4 0.94 -2.55 5.02; I5 -2.36 -1.03 4.14; I6 -0.28 0.40 7.60; H(l) -2.03 0.89 1.75; H(l) 4.07 2.16 1.95; H(l) 3.58 -1.56 2.48"}, "notes": ["TaI5* is bound differently on the clean face (Ta to 5 Si and 2 Ta; I to 1 Si (×2); I to 1 Ta (×2)), so the two faces' values are of unlike states."], "doubts": ["Some of these results are doubtful; see the notes after them."], "notes_on_the_results": {"doubts": ["TaI5*, with the layer, moves an atom of the slab by about 1.21 Å, so it doesn't simply lie on the face as that was cut.", "In rev-vdW-DF2 1 of 6 starts of TaI5* didn't stay as they were. The lowest of those moved an atom of the surface by 1.9 Å, 2.05 eV above the given state.", "In rev-vdW-DF2 1 of 5 starts of TaI5* on the clean face didn't stay as they were. The lowest of those became TaI4* + I*, 0.22 eV above the given state, which may be short-lived."]}, "run_times": ["a search for a fragment's layers with the learned potential PET-MAD (167 atoms): 6,184 s on 16 vCPUs (AMD EPYC).", "anneals by molecular dynamics, and relaxations with a learned potential, and not DFT (127 atoms): 109 s on one shared H100.", "relaxations with a learned potential, and not DFT, 2 runs (127 to 133 atoms): 2 s each on one shared H100.", "rev-vdW-DF2 relaxation of a slab in our DFT code, 11 runs (127 to 133 atoms): 189 to 1,629 s each on 16 vCPUs (AMD EPYC, Intel Xeon).", "rev-vdW-DF2 single point on a slab in our DFT code, with a search for lower electronic states, 3 runs (127 atoms): 55 to 527 s each on 16 vCPUs (AMD EPYC, Intel Xeon).", "a search for a fragment's poses with the learned potential PET-MAD (93 atoms): 1,154 s on 16 vCPUs (AMD EPYC).", "a search for a fragment's poses among spectators with the learned potential PET-MAD (133 atoms): 1,933 s on 16 vCPUs (AMD EPYC).", "a search for spectators' places around a held fragment with the learned potential PET-MAD (133 atoms): 419 s on 16 vCPUs (AMD EPYC).", "r²SCAN+rVV10 single point on a slab in our DFT code, with a search for lower electronic states (127 atoms): 207 s on 16 vCPUs (AMD EPYC).", "optB88-vdW single point on a slab in our DFT code, with a search for lower electronic states (127 atoms): 195 s on 16 vCPUs (Intel Xeon).", "RPBE single point on a slab in our DFT code, with a search for lower electronic states (127 atoms): 141 s on 16 vCPUs (Intel Xeon).", "rev-vdW-DF2 single point on a slab in our DFT code, with a search for lower electronic states, 2 runs (133 atoms): 220 to 659 s each on 32 vCPUs (AMD EPYC, Intel Xeon).", "rev-vdW-DF2 force constants of an adsorbate by finite differences in our DFT code (133 atoms): 2,943 s on 16 vCPUs (AMD EPYC).", "r²SCAN+rVV10 single point on a slab in our DFT code, with a search for lower electronic states, 2 runs (133 atoms): 405 to 509 s each on 32 vCPUs (AMD EPYC).", "optB88-vdW single point on a slab in our DFT code, with a search for lower electronic states, 2 runs (133 atoms): 203 to 321 s each on 32 vCPUs (AMD EPYC, Intel Xeon).", "RPBE single point on a slab in our DFT code, with a search for lower electronic states, 2 runs (133 atoms): 180 to 446 s each on 32 vCPUs (AMD EPYC, Intel Xeon).", "rev-vdW-DF2 relaxation with a molecule's height held in our DFT code, with the learned potential PET-MAD choosing the steps, 2 runs (133 atoms): 599 to 875 s each on 16 vCPUs (AMD EPYC, Intel Xeon)."]}